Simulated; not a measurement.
{"formula": "C28H24N2S2", "space_group": "P-1", "property": "spin–orbit splittings at the band edges", "method": {"name": "r²SCAN with spin–orbit coupling", "program": "dft", "known_error": "In our tests on 11 semiconductors with no atom heavier than tellurium, r²SCAN's split-off energies were typically 5% under the measured ones (in Carrier and Wei, arXiv:cond-mat/0403409), while its gaps are usually too narrow, and its spin splittings have had only one test against measurement (Sakano et al., arXiv:1205.3005)."}, "notes": ["The bands, and so the gap, were made self-consistent with spin–orbit coupling, with no atom moved.", "The crystal has an inversion, which with time reversal keeps every level twofold, so no band's spins are split.", "Coordinates of k are in the reciprocal axes of the conventional cell.", "The remaining notes are on the crystal's structure and ground state.", "In a crystal of molecules, the gap in r²SCAN+rVV10 was typically 35 to 45% narrower than by G₀W₀ in our tests."], "structure": {"cell": {"a": 7.12, "b": 7.722, "c": 11.433, "alpha": 90.65, "beta": 95.45, "gamma": 117.97}, "sites": [["C", "2i", 0.0329, 0.3134, 0.2918], ["C", "2i", 0.0184, 0.857, 0.6501], ["C", "2i", 0.0645, 0.5708, 0.6867], ["C", "2i", 0.1671, 0.9151, 0.5684], ["C", "2i", 0.2162, 0.8885, -0.0061], ["C", "2i", 0.2116, 0.6259, 0.6019], ["C", "2i", 0.2304, 0.705, 0.1712], ["C", "2i", 0.2457, 0.0599, 0.9421], ["C", "2i", 0.2593, 0.7982, 0.5439], ["C", "2i", 0.2771, 0.8924, 0.1137], ["C", "2i", 0.3104, 0.5066, 0.5735], ["C", "2i", 0.3376, 0.2369, 0.0094], ["C", "2i", 0.3713, 0.0707, 0.1808], ["C", "2i", 0.4034, 0.2426, 0.1287], ["H", "2i", 0.0576, 0.0544, 0.3304], ["H", "2i", 0.1467, 0.3532, 0.2278], ["H", "2i", 0.1467, 0.7506, 0.9409], ["H", "2i", 0.2104, 0.0499, 0.5243], ["H", "2i", 0.1961, 0.0554, 0.8491], ["H", "2i", 0.2112, 0.5908, 0.1067], ["H", "2i", 0.2479, 0.359, 0.6053], ["H", "2i", 0.3536, 0.7247, 0.2427], ["H", "2i", 0.3703, 0.8362, 0.4783], ["H", "2i", 0.3554, 0.3688, 0.9685], ["H", "2i", 0.4209, 0.0745, 0.274], ["H", "2i", 0.4798, 0.381, 0.1814], ["N", "2i", 0.4676, 0.5694, 0.5102], ["S", "2i", 0.0205, 0.3644, 0.7665]], "relaxed_in": "r²SCAN+rVV10", "starting_structure": "a measured one from the Crystallography Open Database"}, "values": {"r²SCAN_gap_without_the_coupling_eV": 2.07, "r²SCAN_gap_with_the_coupling_eV": 2.07, "valence_top_at": "zone-boundary point k = (0.5, 0, −0.5)", "conduction_bottom_at": "near k = (0, 0.08, 0.33)", "valence_spin_splitting_meV": 0, "valence_spin_splitting_coefficient_α_eV_Å": 0, "conduction_spin_splitting_meV": 0, "conduction_spin_splitting_coefficient_α_eV_Å": 0}, "ground_state": {"method": "r²SCAN+rVV10", "program": "dft", "energy_above_hull_meV_per_atom": 201, "magnetic_order": "none"}, "notes_on_the_results": {"notes": ["Without the coupling, neither edge is a threefold level that lies clear of the other bands, so no split-off energy is given.", "The remaining notes are on the crystal's structure and ground state.", "Its volume ends 7% smaller than in the measured structure from which it began. The calculation leaves out thermal and zero-point expansion."]}, "run_times": {"this_property": ["r²SCAN single point, 2 runs (56 atoms): 7 s (18 k-points) and 18 s (80 k-points) on 16 vCPUs (AMD EPYC).", "r²SCAN single point with band energies, 3 runs (56 atoms, 18 k-points): from 10 s (bands at 15 k-points) to 18 s (bands at 74 k-points) on 16 vCPUs (AMD EPYC), summing to 46 s.", "r²SCAN+SOC single point with band energies (56 atoms, 18 k-points, with a search for the band edges over many further k-points): 31 s on 16 vCPUs (AMD EPYC).", "Together these used 27 vCPU-minutes."]}}